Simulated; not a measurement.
{"material": "amorphous Ta₀.₆Sc₀.₄O₂.₁ on GaN", "family": "amorphous insulators on GaN and silicon carbide", "design": {"channel": "GaN", "host": "Ta", "guest": "Sc", "share": 0.4, "nitrogen": 0}, "what": "one cell of amorphous Ta₀.₆Sc₀.₄O₂.₁", "formula": "Sc13Ta19O67", "method": "Quenched from the melt with the learned potential PET-MAD, which also gave the vibrations, and relaxed with its cell in r²SCAN (our DFT code). The gap with vibrations is from one snapshot, so its difference from the gap at rest is noisy. A gap is at Γ. It passes over one filled level for every 20 anions, and up to as many empty ones that are spread over fewer than ten atoms. The optical permittivity is from r²SCAN in VASP.", "check_against_measurements": {"summary": "Barriers for holes were compared with 18 photoemission values from three groups, mostly of simple oxides on GaN. A change of insulator within one group's values was 0.63 eV off, against 1.03 eV for predicting no change, but among the metal oxides alone it was hardly better than predicting no change. Barriers for electrons failed the same check (1.6 eV off, no better than no change), and oxynitrides, the interface's own dipole and the other properties are unchecked.", "properties": {"barrier for holes": {"bar": "missed, with an error in a change of 0.63 eV, where 0.5 was allowed and predicting no change gives 1.03", "least_change_taken_as_resolved": "0.65 eV"}}, "failed": {"barrier for electrons": "an error in a change of 1.63 eV, against a bar of 0.50 and 1.60 for predicting no change"}}, "known_limit": "Against 12 measured cases on GaN and SiC, ten of this method's conduction edges were within about 0.8 eV, as often high as low. MgO's was about 3 eV too low, and that of an oxide of Al and Ti 1.5 eV too high. So a change in the barrier for electrons between insulators was no better than predicting none.", "caveats": ["By our own rule, a cell is partly crystallised if its cations' strongest Bragg peak is over half a perfect crystal's. Glassy ones have 0.15 to 0.4 of it, and some lie between.", "The hybrid's gaps of these glasses can miss those of real films by about 2 eV either way. Silica's is 9.9 eV against a measured 8.9 (Afanas'ev and Stesmans, 2000), and MgO's barriers on GaN are 2.3 eV for holes and 0.1 for electrons, against a measured 1.2 and 2.8 (Supardan and colleagues, 2019)."], "quench_ps": 14.4, "partly_crystallised": false, "density_g_cm3": 5.947, "optical_permittivity_zz": 3.936, "gap_ev": {"r2scan": 3.983, "hse06": 5.08, "dielectric_dependent_pbe0": 5.891, "dielectric_dependent_pbe0_with_vibrations": 5.934}, "cations": {"Sc": {"anions_around": 5.923, "median_bond_angstrom": 2.099}, "Ta": {"anions_around": 5.474, "median_bond_angstrom": 1.956}}, "largest_force_left_ev_angstrom": 0.048, "structure_from_learned_potential": {"lattice_angstrom": [[11.315, 0.0, 0.0], [0.0, 11.315, 0.0], [0.0, 0.0, 11.315]], "sites_fractional": [["Sc", 0.6823, 0.7411, 0.7914], ["O", 0.0226, 0.0437, 0.3678], ["O", 0.5508, 0.1444, 0.7015], ["O", 0.2744, 0.3052, 0.0186], ["Sc", 0.2964, 0.991, 0.0915], ["Ta", 0.226, 0.9762, 0.5558], ["Ta", 0.6371, 0.1172, 0.3682], ["Ta", 0.1604, 0.4407, 0.4951], ["O", 0.5531, 0.6174, 0.2045], ["O", 0.5391, 0.2905, 0.074], ["O", 0.7808, 0.2449, 0.068], ["Ta", 0.4832, 0.7289, 0.093], ["O", 0.7104, 0.0286, 0.9469], ["O", 0.3301, 0.1396, 0.2041], ["O", 0.9531, 0.1125, 0.0018], ["Ta", 0.9017, 0.1321, 0.4482], ["Ta", 0.9457, 0.5166, 0.9702], ["O", 0.4392, 0.8878, 0.112], ["Sc", 0.5848, 0.9868, 0.0664], ["O", 0.789, 0.4847, 0.9979], ["O", 0.9636, 0.6143, 0.8186], ["O", 0.2804, 0.7109, 0.8133], ["O", 0.218, 0.8637, 0.4379], ["O", 0.5739, 0.0057, 0.464], ["O", 0.7335, 0.1907, 0.4989], ["Sc", 0.1735, 0.1376, 0.3054], ["O", 0.1065, 0.2456, 0.8245], ["O", 0.7313, 0.5705, 0.7489], ["Ta", 0.4575, 0.2511, 0.2068], ["Sc", 0.9542, 0.8352, 0.5908], ["Sc", 0.0551, 0.9516, 0.0195], ["O", 0.531, 0.7313, 0.9218], ["O", 0.8361, 0.3647, 0.6397], ["O", 0.2066, 0.5255, 0.205], ["Sc", 0.8976, 0.1703, 0.1806], ["Sc", 0.6433, 0.3863, 0.9712], ["O", 0.7962, 0.7994, 0.6654], ["Ta", 0.8025, 0.1584, 0.9252], ["O", 0.186, 0.0753, 0.9817], ["O", 0.5177, 0.6524, 0.6967], ["Sc", 0.0827, 0.871, 0.3207], ["O", 0.7882, 0.0795, 0.299], ["O", 0.5184, 0.487, 0.8992], ["O", 0.8788, 0.1567, 0.7694], ["O", 0.6438, 0.8171, 0.1201], ["Ta", 0.4834, 0.0136, 0.7659], ["Ta", 0.4654, 0.5263, 0.5961], ["O", 0.6518, 0.7827, 0.4397], ["O", 0.3466, 0.708, 0.2116], ["O", 0.9217, 0.2566, 0.3333], ["O", 0.7944, 0.6972, 0.259], ["O", 0.033, 0.3916, 0.0417], ["Ta", 0.1996, 0.6755, 0.1118], ["O", 0.5055, 0.5887, 0.4335], ["O", 0.7769, 0.7769, 0.9332], ["Ta", 0.1131, 0.7204, 0.8213], ["Sc", 0.3666, 0.5517, 0.3018], ["O", 0.3439, 0.9756, 0.6818], ["O", 0.0844, 0.2224, 0.1688], ["O", 0.0778, 0.9693, 0.6164], ["O", 0.5918, 0.8972, 0.7241], ["O", 0.5426, 0.2551, 0.3558], ["O", 0.5648, 0.4018, 0.6097], ["O", 0.9066, 0.5976, 0.5545], ["O", 0.4619, 0.0259, 0.9294], ["O", 0.0824, 0.5583, 0.4221], ["Ta", 0.9121, 0.6148, 0.3776], ["O", 0.1232, 0.6093, 0.9702], ["Sc", 0.6915, 0.903, 0.5628], ["Sc", 0.6755, 0.272, 0.6581], ["O", 0.7525, 0.5448, 0.4121], ["Ta", 0.8144, 0.775, 0.0921], ["O", 0.8444, 0.9829, 0.5238], ["Ta", 0.9855, 0.275, 0.7163], ["O", 0.5682, 0.0894, 0.2077], ["O", 0.9257, 0.6546, 0.0659], ["O", 0.395, 0.3946, 0.249], ["Ta", 0.6466, 0.6513, 0.3491], ["O", 0.0463, 0.86, 0.8707], ["O", 0.3565, 0.5025, 0.7203], ["Ta", 0.4207, 0.6083, 0.8469], ["O", 0.0849, 0.7319, 0.6625], ["O", 0.1565, 0.9842, 0.1997], ["O", 0.6978, 0.2747, 0.8448], ["O", 0.941, 0.5044, 0.2599], ["O", 0.0881, 0.7299, 0.2185], ["O", 0.2094, 0.8325, 0.0395], ["O", 0.9103, 0.9039, 0.1215], ["Sc", 0.0775, 0.4038, 0.2268], ["O", 0.3638, 0.6261, 0.0143], ["O", 0.157, 0.325, 0.3794], ["Ta", 0.1378, 0.2385, 0.9957], ["O", 0.9997, 0.1992, 0.5661], ["O", 0.935, 0.4044, 0.8264], ["O", 0.3177, 0.4974, 0.4894], ["O", 0.2463, 0.1109, 0.4695], ["O", 0.0798, 0.4123, 0.6355], ["Ta", 0.8726, 0.522, 0.6959], ["O", 0.9582, 0.7773, 0.417]]}, "structure_after_r2scan": {"lattice_angstrom": [[11.406, -0.335, -0.011], [-0.335, 11.615, -0.275], [-0.011, -0.275, 10.753]], "sites_fractional": [["Sc", 0.6801, 0.7544, 0.7888], ["O", 0.0276, 0.0581, 0.358], ["O", 0.5613, 0.1341, 0.6837], ["O", 0.2826, 0.3139, 0.0112], ["Sc", 0.2949, 0.9726, 0.0626], ["Ta", 0.2229, 0.9829, 0.5547], ["Ta", 0.6467, 0.109, 0.3454], ["Ta", 0.1641, 0.4456, 0.504], ["O", 0.553, 0.6049, 0.2069], ["O", 0.5342, 0.2925, 0.0693], ["O", 0.7655, 0.258, 0.0552], ["Ta", 0.4807, 0.7289, 0.1143], ["O", 0.6591, 0.0475, 0.9], ["O", 0.3341, 0.1198, 0.1867], ["O", 0.915, 0.1079, 0.9903], ["Ta", 0.9052, 0.1405, 0.4347], ["Ta", 0.9421, 0.5122, 0.0045], ["O", 0.4334, 0.8826, 0.1225], ["Sc", 0.5814, 0.9599, 0.0453], ["O", 0.7833, 0.4927, 0.026], ["O", 0.982, 0.6078, 0.8347], ["O", 0.2791, 0.6836, 0.828], ["O", 0.2, 0.8804, 0.4212], ["O", 0.5962, 0.9876, 0.4334], ["O", 0.7409, 0.1974, 0.48], ["Sc", 0.1847, 0.1328, 0.299], ["O", 0.0939, 0.2535, 0.8218], ["O", 0.7464, 0.5944, 0.7576], ["Ta", 0.4575, 0.2374, 0.2024], ["Sc", 0.9715, 0.8221, 0.615], ["Sc", 0.0309, 0.9816, 0.0225], ["O", 0.5227, 0.7344, 0.9346], ["O", 0.8367, 0.3823, 0.6349], ["O", 0.2149, 0.5152, 0.2236], ["Sc", 0.8955, 0.2077, 0.158], ["Sc", 0.6406, 0.3941, 0.9749], ["O", 0.8042, 0.8207, 0.6742], ["Ta", 0.7734, 0.1665, 0.9055], ["O", 0.1787, 0.0803, 0.9693], ["O", 0.521, 0.6414, 0.7036], ["Sc", 0.0565, 0.8845, 0.3045], ["O", 0.8013, 0.0976, 0.2708], ["O", 0.5245, 0.4942, 0.9112], ["O", 0.8562, 0.1742, 0.7499], ["O", 0.6381, 0.8124, 0.1474], ["Ta", 0.4953, 0.0084, 0.7582], ["Ta", 0.4691, 0.5124, 0.6008], ["O", 0.6612, 0.7593, 0.4501], ["O", 0.3525, 0.7034, 0.242], ["O", 0.935, 0.2823, 0.3241], ["O", 0.801, 0.6942, 0.2519], ["O", 0.0183, 0.3665, 0.0537], ["Ta", 0.2035, 0.6633, 0.1441], ["O", 0.5285, 0.5547, 0.4333], ["O", 0.7493, 0.834, 0.9465], ["Ta", 0.1203, 0.7216, 0.8635], ["Sc", 0.3846, 0.5322, 0.297], ["O", 0.3547, 0.9723, 0.6685], ["O", 0.0939, 0.2142, 0.1668], ["O", 0.0777, 0.9724, 0.6263], ["O", 0.5871, 0.8875, 0.706], ["O", 0.5446, 0.2331, 0.3549], ["O", 0.5634, 0.3933, 0.6137], ["O", 0.9248, 0.6201, 0.5642], ["O", 0.4381, 0.0014, 0.9258], ["O", 0.0637, 0.5255, 0.4106], ["Ta", 0.9331, 0.6241, 0.3607], ["O", 0.1171, 0.591, 0.004], ["Sc", 0.7049, 0.9047, 0.5521], ["Sc", 0.6764, 0.274, 0.6424], ["O", 0.7833, 0.5398, 0.3976], ["Ta", 0.811, 0.7862, 0.0978], ["O", 0.8452, 0.0025, 0.5055], ["Ta", 0.9759, 0.2939, 0.7173], ["O", 0.5778, 0.084, 0.1774], ["O", 0.9105, 0.6806, 0.0373], ["O", 0.3875, 0.3662, 0.2644], ["Ta", 0.6618, 0.6315, 0.3498], ["O", 0.0419, 0.8587, 0.8983], ["O", 0.3577, 0.4838, 0.7275], ["Ta", 0.4176, 0.5982, 0.8603], ["O", 0.1033, 0.7453, 0.6947], ["O", 0.1503, 0.9763, 0.1774], ["O", 0.6863, 0.2878, 0.834], ["O", 0.9541, 0.5231, 0.2056], ["O", 0.0804, 0.713, 0.2473], ["O", 0.2164, 0.7961, 0.0355], ["O", 0.9197, 0.9019, 0.1551], ["Sc", 0.0681, 0.3955, 0.2434], ["O", 0.3642, 0.6102, 0.0361], ["O", 0.1667, 0.3216, 0.3958], ["Ta", 0.1463, 0.241, 0.9928], ["O", 0.0004, 0.2159, 0.5612], ["O", 0.9228, 0.4113, 0.8441], ["O", 0.3194, 0.5139, 0.489], ["O", 0.2482, 0.1171, 0.4746], ["O", 0.0791, 0.4284, 0.6502], ["Ta", 0.8809, 0.5359, 0.7018], ["O", 0.953, 0.7827, 0.4229]]}, "run_times": ["r²SCAN and HSE06 on the channel's crystal in our DFT code (4 atoms): 11 s on 16 vCPUs (Intel Xeon).", "melt, quench and vibrations of the glass with PET-MAD, 6 runs (99 atoms): 2,067 to 2,148 s each on 4 vCPUs (AMD EPYC).", "r²SCAN relaxation of the glass in our DFT code, 6 runs (99 atoms): 135 to 538 s each on 16 vCPUs (AMD EPYC, Intel Xeon).", "levels of the glass in our DFT code, once with HSE06 and twice with dielectric-dependent PBE0, 6 runs (99 atoms): 218 to 419 s each on 16 vCPUs (AMD EPYC).", "melt and quench of the insulator on the channel with PET-MAD, 10 runs (282 atoms): 587 to 1,859 s each on 16 vCPUs (AMD EPYC, Intel Xeon).", "r²SCAN relaxation of the stack in our DFT code, 10 runs (372 atoms): 340 to 882 s each on 16 vCPUs (AMD EPYC, Intel Xeon)."]}